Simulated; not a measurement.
{"formula": "Ru6GaAl5", "space_group": "Immm", "property": "Bader charges", "method": {"name": "r²SCAN, with Bader's analysis of the density", "program": "our DFT code", "known_error": "In our tests on over 100 crystals, our DFT code's and VASP's mean charges of an element differed by 0.01 e in the median, and by about 0.3 e at most, in perchlorates, where our DFT code's match a calculation with all the electrons."}, "notes": ["Sites are numbered by element in the order of the structure's list, and are given only where an element's atoms differ by 0.05 e or more.", "A Bader charge is not an oxidation state: in a salt it's usually smaller, and in an alloy it also counts how the atoms share the space.", "Our own script averages the atoms' charges, and gives any maximum of the density on a bond between two like atoms of a non-metal or metalloid to those atoms.", "Electrons between the atoms, as in an electride, count as an atom's unless the density has a maximum there."], "structure": {"cell": {"a": 4.221, "b": 5.969, "c": 12.662}, "sites": [["Ru", "4g", 0, 0.2483, 0], ["Ru", "8l", 0, 0.2508, 0.3338], ["Ga", "2b", 0, 0.5, 0.5], ["Al", "2c", 0.5, 0.5, 0], ["Al", "4i", 0, 0, 0.1688], ["Al", "4j", 0.5, 0, 0.3336]], "relaxed_in": "r²SCAN", "starting_structure": "a calculated one from the Alexandria database"}, "values": {"mean_charges_e": {"Ru": -1.8, "Ga": 0.47, "Al": 2.07}, "charges_of_unlike_sites_e": {"Ru1": -1.65, "Ru2": -1.88}, "mean_basin_volumes_Å3": {"Ru": 20.6, "Ga": 10.9, "Al": 5.0}}, "ground_state": {"method": "r²SCAN", "program": "our DFT code", "energy_above_hull_meV_per_atom": 0, "magnetic_order": "none"}, "run_times": {"this_property": ["Our DFT code, r²SCAN single point with Bader charges (12 atoms, 540 k-points): 30 s on 4 vCPUs (AMD EPYC)."]}}